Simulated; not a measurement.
{"formula": "Ca2Mn2Si2C", "space_group": "I4/mmm", "property": "electric field gradients and quadrupole couplings", "method": {"name": "r²SCAN+rVV10", "program": "dft", "known_error": "In our tests on 74 crystals, none a known magnet or with a U, 83 quadrupole couplings lay typically 10% from the measured ones, but small ones can be far off, and in four salts with nearly degenerate d orbitals Fe's Mössbauer splittings were mostly 1.6 to 3 times too large."}, "notes": ["The gradients are for atoms at rest. Vzz is the tensor's principal value of largest size. A coupling is the size of eQVzz/h, for the isotope's tabulated quadrupole moment Q (Stone, IAEA, INDC(NDS)-0833, 2021).", "The gradients are those of the magnetic state, whose order, uneven filling of the orbitals or slight distortion can give a site a gradient or an asymmetry that the structure's symmetry forbids. Where it makes a site's atoms differ, the largest is given. An NQR line leaves out the hyperfine field of that order, which would split it.", "The remaining notes are on the crystal's structure and ground state.", "r²SCAN+rVV10 can give a metal moments that are too large, or that the real one lacks, and can choose the wrong order."], "caution": "Some of these results are doubtful; see the notes after them.", "values": {"sites": {"Ca": {"Vzz_1e21_V_per_m2": -1.41, "asymmetry": 0.0, "isotope": "43Ca", "quadrupole_coupling_size_MHz": 1.39, "highest_NQR_line_MHz": 0.297}, "Mn": {"Vzz_1e21_V_per_m2": -6.51, "asymmetry": 0.29, "Vzz_axis": "at right angles to c (towards a neighbouring C)", "isotope": "55Mn", "quadrupole_coupling_size_MHz": 52.0, "highest_NQR_line_MHz": 15.3}, "Si": {"Vzz_1e21_V_per_m2": 0.67, "asymmetry": 0.0}, "C": {"Vzz_1e21_V_per_m2": 1.95, "asymmetry": 0.0}}}, "structure": {"cell": {"a": 4.037, "c": 14.911}, "sites": [["Ca", "4e", 0, 0, 0.1691], ["Mn", "4c", 0, 0.5, 0], ["Si", "4e", 0, 0, 0.3896], ["C", "2a", 0, 0, 0]], "relaxed_in": "r²SCAN+rVV10", "starting_structure": "a calculated one from the Alexandria database"}, "ground_state": {"method": "r²SCAN+rVV10", "program": "dft", "energy_above_hull_meV_per_atom": 121, "magnetic_order": "antiferromagnetic", "kind_of_order_is_decided_in_this_method": false}, "notes_on_the_results": {"notes": ["By Löwdin's projections, Mn's d orbitals hold 5.58 electrons, and dxy + dx²−y² − (dxz + dyz)/2 − dz² is +0.05, with z along the axis of Vzz. These counts move charge from anions to cations, so they compare only between sites with like neighbours, and to about 0.03 electron. A positive imbalance makes Vzz more positive, but uneven p orbitals, which aren't counted, often outweigh it.", "At Ca, Si and C, a coarser mesh of k-points may change the gradient by up to a quarter, or by 0.04 × 10²¹ V/m² where it is small.", "The remaining notes are on the crystal's structure and ground state.", "The crystal's strongest bonds, judged by their lengths, formed layers before its relaxation, and now form a three-dimensional network.", "The magnetic order is undecided, since the lowest states are too close to rank with confidence."]}, "run_times": {"this_property": ["r²SCAN+rVV10 single point with electric field gradients, 2 runs (14 atoms, spin-polarised): 24 s (392 k-points) and 36 s (726 k-points) on 16 vCPUs.", "r²SCAN+rVV10 single point (14 atoms, 392 k-points, spin-polarised): 27 s on 16 vCPUs (AMD EPYC).", "Together these used 23 vCPU-minutes."]}}